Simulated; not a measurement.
{"formula": "CuPtSe4", "space_group": "P2/m", "property": "Bader charges", "method": {"name": "r²SCAN, with Bader's analysis of the density", "program": "our DFT code", "known_error": "In our tests on over 100 crystals, our DFT code's and VASP's mean charges of an element differed by 0.01 e in the median, and by about 0.3 e at most, in perchlorates, where our DFT code's match a calculation with all the electrons."}, "notes": ["Sites are numbered by element in the order of the structure's list, and are given only where an element's atoms differ by 0.05 e or more.", "A Bader charge is not an oxidation state: in a salt it's usually smaller, and in an alloy it also counts how the atoms share the space.", "Our own script averages the atoms' charges, and gives any maximum of the density on a bond between two like atoms of a non-metal or metalloid to those atoms.", "Electrons between the atoms, as in an electride, count as an atom's unless the density has a maximum there.", "The values leave out spin–orbit coupling."], "values": {"mean_charges_e": {"Cu": 0.5, "Pt": 0.14, "Se": -0.16}, "charges_of_unlike_sites_e": {"Se1": 0.0, "Se2": -0.32}, "mean_basin_volumes_Å3": {"Cu": 13.4, "Pt": 17.8, "Se": 23.4}}, "structure": {"cell": {"a": 4.88, "b": 3.672, "c": 6.978, "beta": 92.9}, "sites": [["Cu", "1a", 0, 0, 0], ["Pt", "1f", 0, 0.5, 0.5], ["Se", "2m", 0.302, 0, 0.3815], ["Se", "2n", 0.2149, 0.5, 0.8368]], "relaxed_in": "r²SCAN", "starting_structure": "a calculated one from the Alexandria database"}, "ground_state": {"method": "r²SCAN", "program": "our DFT code", "energy_above_hull_meV_per_atom": 63, "magnetic_order": "none"}, "run_times": {"this_property": ["Our DFT code, r²SCAN single point with Bader charges (6 atoms, 672 k-points): 43 s on 4 vCPUs (AMD EPYC)."]}}